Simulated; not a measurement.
{"material": "amorphous Si₄₃H₃₈C₁₉ at 2.251 g/cm³", "family": "covalent amorphous films", "design": {"base": "Si", "second": "H", "second_percent": 38, "third": "C", "third_percent": 19, "fourth": null, "fourth_percent": 0, "packing": 103}, "nominal_atomic_percent": {"C": 19.0, "H": 38.0, "Si": 43.0}, "method": "One cell of this glass, which learned potentials quenched from the melt and DFT then relaxed. One cell's values scatter about the glass's. Springs hindered gas molecules from forming while it was hot, and where there is Si they also hinder any O from bonding to C or H. The density is an input. So fast a quench leaves far more dangling bonds than a real film has, and the composition may really crystallise or unmix. VASP then calculated the cells in r²SCAN+rVV10 at one k-point, without spin. A learned potential proposes how the ions follow a strain or a field, and directions in which it slides are pinned. That can leave one cell's modulus a fifth too high. The moduli are Voigt's averages, an upper bound. Neighbours are counted within 0.4 Å of the sum of their covalent radii but not across four-membered rings, and their means are over the atoms other than hydrogen. The mean bond length averages each kind of bond's median, and leaves out bonds to hydrogen. The formation energy is from the elements' crystals and molecules, with no correction. The electrons' responses are plain r²SCAN's. The spectrum is of independent electrons on a finer mesh, with the empty bands raised by HSE06's shift. The index is at 633 nm, from ε∞ in a finite field, with that spectrum's dispersion.", "check_against_measurements": {"summary": "Against measurements on deposited films, at their measured densities, this method's mean error, and its root-mean-square error in a change, were: Young's modulus 15% high and 31% (9 cases, and 4 with no value); index 31% high and 76% (10 cases, and 7 with no value); dielectric constant κ 4% low and 23% (13 cases, and 1 with no value). Over amorphous materials of all sorts, they were 1% high and 2% for 50 bond lengths, and 1% high and 13% for 53 coordination numbers. The index did no better than predicting no change. No formation energy or thermal conductivity was compared.", "properties": {"Young's modulus": {"bar": "missed, with an error in a change of 31%, against a bar of 22% and 143% for predicting no change", "least_change_taken_as_resolved": "37%"}, "dielectric constant κ": {"bar": "missed, with an error in a change of 23%, against a bar of 15% and 40% for predicting no change", "least_change_taken_as_resolved": "27%"}, "mean bond length": {"bar": "missed, with an error in a change of 2.7% among films, against a bar of 2% and 22% for predicting no change", "least_change_taken_as_resolved": "4%"}, "mean coordination number": {"bar": "missed, with an error in a change of 13% (15% among films), against a bar of 10% and 69% for predicting no change", "least_change_taken_as_resolved": "17%"}}, "failed": {"refractive index": "an error in a change of 76%, against a bar of 3.5% and 18% for predicting no change"}}, "caution": "Some of these results are doubtful; see the notes after them.", "atoms_in_the_cell": {"C": 26, "H": 52, "Si": 59}, "density_g_per_cm3": 2.251, "youngs_modulus_gpa": 99.989, "mean_coordination": 4.0, "mean_bond_length_angstrom": 2.126, "formation_energy_ev_per_atom": 0.145, "pressure_gpa": 7.521, "bulk_modulus_gpa": 83.618, "shear_modulus_gpa": 38.436, "hse06_gap_between_levels_at_gamma_ev": 0.66, "failures": ["It gave no response to a field. Its ε∞ was very uneven or far too large, as a level in the gap can make it, and is left out."], "structure_from_the_learned_potential": {"cubic_cell_side_angstrom": 11.425, "positions_angstrom": {"C": [[6.768, 2.62, 10.947], [3.021, 2.694, 2.731], [7.8, 10.348, 6.707], [7.693, 10.217, 8.242], [0.265, 9.521, 0.523], [0.616, 0.886, 10.444], [0.546, 0.053, 7.989], [11.124, 8.2, 9.408], [2.67, 9.483, 9.988], [4.317, 0.582, 6.852], [8.832, 2.006, 8.651], [9.749, 8.654, 9.933], [2.616, 10.992, 4.47], [6.949, 7.565, 9.766], [1.723, 2.602, 6.285], [9.08, 7.753, 7.361], [4.868, 2.542, 9.253], [6.558, 9.972, 5.895], [8.423, 5.077, 8.775], [1.239, 2.108, 9.809], [4.665, 9.074, 8.498], [6.15, 3.243, 9.715], [0.746, 8.567, 6.654], [3.165, 9.262, 8.539], [0.193, 11.2, 9.442], [4.713, 1.114, 9.748]], "H": [[8.896, 1.549, 9.638], [8.397, 10.913, 8.701], [0.55, 2.627, 9.137], [5.698, 10.284, 6.482], [2.229, 1.958, 2.596], [2.657, 10.947, 1.052], [2.943, 10.197, 8.014], [10.525, 11.155, 9.443], [5.88, 4.292, 9.917], [6.715, 10.514, 8.604], [3.955, 5.602, 3.561], [5.595, 0.508, 9.533], [1.792, 1.57, 5.962], [9.762, 9.723, 10.144], [2.626, 3.524, 3.312], [6.587, 9.903, 10.807], [2.566, 10.892, 5.546], [3.853, 0.634, 9.292], [7.17, 1.651, 10.659], [3.956, 11.041, 6.529], [0.169, 10.978, 5.417], [1.4, 0.486, 11.099], [1.268, 5.013, 6.894], [6.578, 1.571, 6.479], [2.251, 2.754, 7.224], [0.113, 1.009, 7.68], [2.935, 10.524, 10.22], [4.79, 2.589, 8.165], [11.342, 5.07, 4.439], [1.625, 0.172, 7.844], [5.023, 0.405, 7.653], [2.213, 5.222, 4.823], [9.483, 8.185, 10.885], [0.212, 3.155, 4.374], [7.343, 11.369, 0.05], [3.795, 2.202, 3.314], [8.721, 9.818, 0.379], [2.153, 3.244, 5.523], [3.595, 11.373, 4.183], [2.085, 1.813, 9.183], [9.831, 2.36, 8.391], [4.012, 3.129, 9.605], [5.127, 9.787, 9.183], [8.073, 11.379, 6.452], [8.592, 1.222, 7.939], [0.677, 2.856, 6.422], [3.487, 1.16, 7.235], [7.651, 3.18, 11.26], [1.868, 0.306, 4.186], [5.023, 9.318, 7.508], [9.992, 1.89, 6.058], [4.547, 1.07, 10.821]], "Si": [[9.42, 7.094, 1.758], [9.924, 8.649, 4.253], [9.645, 5.031, 5.645], [11.368, 10.262, 6.702], [1.37, 6.153, 2.005], [8.291, 6.066, 7.166], [5.266, 3.604, 4.89], [0.056, 6.607, 10.327], [10.597, 1.214, 0.254], [10.196, 4.838, 9.437], [3.861, 8.603, 2.119], [3.749, 8.499, 11.229], [5.353, 7.338, 8.805], [9.052, 6.532, 3.957], [8.503, 5.259, 0.735], [5.781, 2.244, 1.079], [4.719, 5.173, 0.696], [1.069, 5.973, 4.233], [10.032, 3.597, 0.015], [7.722, 5.983, 10.177], [7.318, 8.208, 1.811], [10.953, 7.578, 7.679], [11.2, 5.282, 7.34], [8.067, 0.456, 3.12], [0.473, 4.143, 1.242], [6.339, 11.05, 4.384], [5.956, 8.226, 5.445], [8.262, 8.527, 8.836], [0.665, 8.136, 4.847], [11.138, 2.868, 3.019], [6.203, 8.533, 11.19], [2.607, 5.733, 7.634], [6.633, 0.173, 1.321], [9.906, 10.604, 3.074], [5.789, 9.855, 2.493], [2.264, 9.345, 3.651], [0.078, 0.737, 2.408], [3.936, 6.398, 10.382], [6.807, 6.938, 3.714], [8.777, 2.625, 3.163], [3.647, 6.328, 2.3], [1.994, 5.359, 9.821], [6.567, 5.418, 1.984], [7.002, 3.157, 6.324], [3.69, 7.833, 5.281], [2.427, 8.06, 7.271], [0.058, 7.692, 0.955], [1.906, 3.37, 11.019], [9.058, 2.838, 5.387], [0.788, 9.542, 10.142], [6.574, 3.379, 2.953], [9.267, 9.293, 6.316], [5.251, 1.376, 5.462], [10.004, 10.426, 0.825], [3.687, 3.1, 1.029], [6.032, 6.401, 6.849], [1.421, 10.413, 1.708], [7.587, 3.41, 8.522], [4.169, 5.501, 5.863]]}}, "structure_relaxed_by_dft": {"cubic_cell_side_angstrom": 11.425, "positions_angstrom": {"C": [[6.778, 2.591, 10.912], [3.055, 2.695, 2.718], [7.779, 10.377, 6.757], [7.658, 10.219, 8.293], [0.251, 9.569, 0.526], [0.609, 0.888, 10.431], [0.569, 0.037, 7.976], [11.114, 8.213, 9.414], [2.672, 9.485, 10.021], [4.326, 0.701, 6.833], [8.881, 1.981, 8.626], [9.745, 8.678, 9.962], [2.655, 10.901, 4.538], [6.934, 7.545, 9.818], [1.743, 2.582, 6.244], [9.07, 7.729, 7.404], [4.818, 2.525, 9.252], [6.538, 10.037, 5.922], [8.361, 5.01, 8.788], [1.193, 2.124, 9.783], [4.674, 9.102, 8.546], [6.129, 3.181, 9.675], [0.752, 8.533, 6.652], [3.166, 9.267, 8.562], [0.197, 11.2, 9.425], [4.635, 1.092, 9.731]], "H": [[8.96, 1.549, 9.628], [8.363, 10.908, 8.77], [0.463, 2.67, 9.173], [5.664, 10.371, 6.483], [2.269, 1.939, 2.62], [2.639, 11.052, 0.998], [2.946, 10.21, 8.039], [10.526, 11.156, 9.417], [5.904, 4.25, 9.86], [6.676, 10.512, 8.661], [3.874, 5.477, 3.527], [5.519, 0.477, 9.533], [1.699, 1.521, 6.015], [9.76, 9.752, 10.156], [2.659, 3.536, 3.291], [6.562, 9.877, 10.84], [2.534, 10.69, 5.599], [3.777, 0.614, 9.259], [7.224, 1.63, 10.646], [3.941, 11.166, 6.513], [0.132, 10.943, 5.424], [1.423, 0.507, 11.065], [1.37, 5.228, 6.59], [6.68, 1.556, 6.353], [2.209, 2.751, 7.215], [0.142, 0.994, 7.646], [2.923, 10.533, 10.262], [4.71, 2.606, 8.167], [11.246, 5.178, 4.343], [1.65, 0.14, 7.825], [5.032, 0.512, 7.632], [2.112, 5.035, 4.733], [9.5, 8.205, 10.92], [0.251, 3.244, 4.347], [7.319, 11.346, 0.01], [3.86, 2.231, 3.294], [8.686, 9.779, 0.401], [2.316, 3.098, 5.475], [3.69, 11.18, 4.326], [2.002, 1.849, 9.096], [9.86, 2.398, 8.365], [3.991, 3.132, 9.647], [5.106, 9.804, 9.264], [8.075, 11.412, 6.524], [8.685, 1.178, 7.917], [0.729, 2.977, 6.276], [3.504, 1.298, 7.208], [7.628, 3.21, 11.218], [2.008, 0.323, 4.292], [5.055, 9.377, 7.571], [10.077, 1.868, 5.986], [4.458, 1.042, 10.809]], "Si": [[9.44, 7.064, 1.838], [9.924, 8.652, 4.321], [9.763, 5.069, 5.696], [11.351, 10.229, 6.722], [1.372, 6.19, 1.961], [8.304, 6.018, 7.187], [5.4, 3.704, 4.824], [11.425, 6.618, 10.362], [10.611, 1.202, 0.281], [10.067, 4.872, 9.565], [3.838, 8.564, 2.205], [3.74, 8.482, 11.284], [5.349, 7.349, 8.833], [8.977, 6.568, 4.041], [8.552, 5.281, 0.738], [5.782, 2.197, 1.048], [4.715, 5.163, 0.653], [1.08, 5.956, 4.196], [10.032, 3.572, 0.074], [7.618, 5.899, 10.208], [7.328, 8.211, 1.882], [10.955, 7.534, 7.693], [11.302, 5.208, 7.51], [8.069, 0.468, 3.052], [0.518, 4.156, 1.214], [6.362, 11.105, 4.381], [5.946, 8.278, 5.459], [8.241, 8.509, 8.886], [0.714, 8.115, 4.833], [11.199, 2.894, 2.997], [6.201, 8.507, 11.253], [2.524, 5.71, 7.548], [6.588, 0.113, 1.283], [9.89, 10.583, 3.098], [5.757, 9.858, 2.548], [2.161, 9.391, 3.545], [0.047, 0.745, 2.455], [3.863, 6.401, 10.366], [6.727, 6.926, 3.746], [8.825, 2.637, 3.12], [3.647, 6.278, 2.302], [1.92, 5.354, 9.743], [6.577, 5.435, 1.948], [7.094, 3.136, 6.263], [3.693, 7.703, 5.309], [2.451, 8.054, 7.272], [0.033, 7.744, 0.98], [1.92, 3.373, 10.97], [9.168, 2.862, 5.347], [0.783, 9.549, 10.147], [6.633, 3.371, 2.864], [9.235, 9.292, 6.373], [5.268, 1.471, 5.424], [9.96, 10.419, 0.835], [3.698, 3.088, 0.996], [6.081, 6.475, 6.863], [1.414, 10.513, 1.68], [7.58, 3.335, 8.49], [4.295, 5.453, 5.938]]}}, "notes_on_the_results": {"known_limit": "A later test found that the cells of amorphous Si₄₃H₃₈C₁₉ at 2.251 g/cm³ (a packing of 103) have partly unmixed. On average, Si is 79% of the atoms in a cell's richer half and 23% in the other, where a random mix would give about 50% and 36%. The means over the cells may therefore depend on their size, and needn't be a uniform film's. "}, "run_times": ["melt and quenches on learned NEPs in LAMMPS, and an anneal on PET-MAD-S 1.6, 6 runs (136 to 137 atoms): 7,940 to 8,372 s each on 4 vCPUs (AMD EPYC).", "r²SCAN+rVV10 relaxation in VASP, 6 runs (136 to 137 atoms): 501 to 1,112 s each on 16 vCPUs (AMD EPYC, Intel Xeon).", "r²SCAN response to a field in VASP, with no result, 2 runs: 76 to 100 s each on 16 vCPUs (AMD EPYC).", "r²SCAN+rVV10 elastic constants in VASP, 6 runs (136 to 137 atoms): 706 to 1,457 s each on 16 vCPUs (AMD EPYC, Intel Xeon).", "HSE06 levels in VASP, 4 runs (136 to 137 atoms): 95 to 147 s each on 16 vCPUs (AMD EPYC, Intel Xeon).", "r²SCAN optical spectrum in VASP, 4 runs (136 to 137 atoms): 306 to 716 s each on 16 vCPUs (AMD EPYC).", "r²SCAN response to a field in VASP, 2 runs (136 to 137 atoms): 1,714 to 1,760 s each on 16 vCPUs (AMD EPYC).", "r²SCAN+rVV10 force constants in VASP, 2 runs (136 to 137 atoms): 801 to 930 s each on 16 vCPUs (AMD EPYC)."]}